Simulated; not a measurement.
{"subject": "A step of wet etching: the Si–H bond of SiH–H on an edge of a ten-atom cage cut from silicon and capped with H, as on a (100) face, attacked in water by OH⁻ with N(CH₃)₄⁺, with 3 further water molecules", "context": "The cluster is a free molecule that stands for one site of silicon, with no lattice to hold it. The etchant is met in concentrated TMAH. Clusters and etchants are crossed systematically, so this needn't be a workable etch, and one step's rate isn't a film's etch rate.", "cluster_smiles": "[SiH2]1[SiH]2[SiH2][SiH]3[SiH2][SiH]1[SiH2][SiH]([SiH2]2)[SiH:1]3[H:2]", "etchant_smiles": "[OH-:3].C[N+](C)(C)C", "numbered_atoms": "1 is the centre, 2 leaves it, and 3 or an atom like it attacks. Protons on N, O, S and halogens are free to move, so the names are of the starting forms.", "total_charge": 0, "method": {"search": "A learned potential (OrbMol-v2), with a correction for the solvent that we fitted to DFT, searched at random for the complexes, intermediates and saddles, with protons passing directly or by way of the other molecules. It kept only paths on which the named etchant breaks the named bond, though a water may bind the centre too, and which leave the cluster's other bonds whole. So an attack by another of the molecules, on another bond or on a capping group may be faster. Most of that search ran on a quicker network that we taught to copy the potential, which then refined the lowest. All structures are closed shells, so no path by way of radicals, or of the solid's own electrons and holes, was searched.", "structures_and_vibrations": "B3LYP-D4 in PySCF, in a C-PCM continuum of water with SMD's radii (but at least 2 Å for metals), then converged the lowest candidates, followed each saddle downhill to both its ends by relaxations in short steps, and gave the vibrations, by differences of its forces. Its basis is def2-SVP on H to F, and def2-TZVP on heavier atoms without the main groups' f functions, with diffuse functions on N, chalcogens and halogens. Every structure, vibration and energy here is from DFT or beyond. ", "energies": "Final energies are single points by PySCF, in the def2-TZVPD basis with density fitting, in SMD's continuum of water at 25 °C, with SMD18's radii for Br and I and at least 2 Å for each metal. Elements past Kr have def2's scalar-relativistic core potentials, and there is no other relativity, no spin–orbit coupling and no counterpoise correction. The second continuum is C-PCM, with 1.2 times the van der Waals radii (1.32 Å for H, and at least 2.4 Å for metals) and no surface tensions. The values in a vacuum are on the same structures. There most ions with two or more negative charges don't bind their last electrons, which only the basis holds in. CCSD(T) is a composite estimate of its basis limit in a vacuum, with ωB97M-V's solvation energy added: Hartree–Fock in quadruple zeta, MP2's correlation extrapolated from triple and quadruple zeta (both by PySCF), and Psi4's DLPNO-CCSD(T) less its local MP2 in triple zeta, with its normal cut-offs, but for a tight one on pairs and looser ones on triples. The bases are jun-cc-pV(n+d)Z for H, B to F and Al to Cl, cc-pwCVnZ for the d block, and aug-cc-pwCVnZ less its highest diffuse shell for the heavier p block, with core potentials from Cu on. The d block's outer cores and the heavier p block's d shells are correlated, and other cores are frozen. On 14 small reactions of ours, the local approximation was 0.014 eV (0.6% of their mean size) from canonical CCSD(T) on average, and at most 0.04 eV (3%), and bound every complex a little too weakly.", "charges_and_bond_orders": "Charges, Wiberg's bond orders (both in intrinsic atomic orbitals) and frontier levels are ωB97M-V's in SMD. Atoms are numbered by their lines in that point's own structure, and angles are in degrees.", "free_energies": "A free energy adds to each method's energy the zero-point and thermal terms of a rigid rotor and harmonic oscillator, with Grimme's free-rotor entropy for soft modes, at 1 mol/L. Each state is the lowest arrangement that was found for it, with no symmetry number or entropy of conformers, so values are for one bond. Changes of conformer and of hydrogen bonds, the moves of protons away from an intermediate's centre or within the reactants' and products' complexes, and a metal's uptake of water are all taken to be fast.", "barriers_and_rates": "The barrier is the largest rise in free energy along the path, from the separate reactants, their complex, or any intermediate that is reached before that rise's top. B3LYP-D4, with estimated thermal terms, judges which minima off the path are so reached. But where such a minimum seemed deep enough to raise the barrier, and its way in lay within about 30 kJ/mol of that top, ωB97M-V at 25 °C settles it for all methods. Every method's barrier is along the path that is lowest by ωB97M-V, which needn't be its own lowest. Rates are Eyring's, with no tunnelling or recrossing. The continuum is that of pure water at 25 °C at every temperature, which is a rough stand-in for a hot or concentrated bath, and its own entropy is counted in the energy. Bringing molecules together costs a gas's entropy here, so a barrier from the separate reactants probably grows too fast with temperature, by roughly 15 kJ/mol in 100 K, and these rates give no reliable activation energy."}, "known_errors": "These calculations missed their check against measurements, in every method. On 31 measured rates of molecules in water, ωB97M-V's barriers are 13 kJ/mol (17%) off on average, which is over a hundredfold in rate. It orders 49 of 53 clearly different pairs of molecules' rates rightly, but its differences are about as far off as the measured ones are large. Against 19 etch rates of Si, Ge and their compounds, each taken as one site's barrier, it's 27 kJ/mol (30%) off, and orders only 16 of 21 clear pairs rightly, so it doesn't predict selectivities. Its 22 activation energies are 30 kJ/mol (51%) too low on average. No molecule tested an oxidation, fluoride's attack on Si, or any bond of Si or Ge but Si–O, and nothing tested HfO₂, ZrO₂, a low-k film or any III–V compound but AlN. For Si–Si and Si–H bonds, ωB97M-V's barriers are 4 kJ/mol (5%) off on average against five etch rates of silicon, in baths with no oxidant. Water's own path also runs in such a bath, so a barrier above water's doesn't mean that this etchant slows the step. In our own tests, three new searches in place of the one, with an earlier and less thorough way of following them up, moved 102 barriers by 4 kJ/mol (6%) on average, 13 of them by over 10, and by at most 26. Converging and vibrating the structures again in a triple-zeta basis on every atom moved 21 smaller cases' barriers by 1.2 kJ/mol (1.4%) on average, and by at most 4. The forces leave out the grid's response. Adding it, on a finer grid, moved 34 structures' free energies by 0.3 kJ/mol on average (0.4% of a typical barrier), and by at most 3.", "separate_reactants": {"about": "The zero of every level is the cluster alone at 1 mol/L, and the etchant together with its waters at 1 mol/L, each in the continuum. That leaves out the coming together of C₄H₁₂N⁺ and OH⁻ from a dilute bath, whose free energy is +6 kJ/mol by ωB97M-V at 1 mol/L, from three waters round each.", "cluster": {"centre": "Si10", "centre's_charge": 0.24, "centre's_neighbours": [{"atoms": "Si10–H25", "group": "H, which leaves", "length_ang": 1.49, "bond_order": 0.96, "charge": -0.1}, {"atoms": "Si10–Si4", "group": "SiH(Si)(Si)", "length_ang": 2.348, "bond_order": 0.99, "charge": 0.03, "angle_from_the_leaving_atom": 110}, {"atoms": "Si10–Si8", "group": "SiH(Si)(Si)", "length_ang": 2.347, "bond_order": 0.99, "charge": 0.03, "angle_from_the_leaving_atom": 110}, {"atoms": "Si10–H26", "group": "H", "length_ang": 1.49, "bond_order": 0.96, "charge": -0.1, "angle_from_the_leaving_atom": 108}], "highest_filled_eV": -9.508, "lowest_empty_eV": 0.382}, "etchant_with_its_waters": {"molecules": "C₄H₁₂N⁺ + OH⁻ + 3 H₂O", "highest_filled_eV": -9.823}}, "mechanism": "associative: the centre takes a new group, and the bond breaks afterwards", "lowest_path_found": [{"point": "the reactants' complex", "molecules": "Si₁₀H₁₆ + C₄H₁₂N⁺ + OH⁻ + 3 H₂O", "free_energy_at_25_C_kJ_per_mol": {"ωB97M-V": 25.0, "PBE0-D3(BJ)": 24.7, "r²SCAN-D4": 29.1, "LC-ωPBE-D3(BJ)": 22.5, "ωB97M-V in C-PCM": 38.7}, "energy_without_thermal_terms_by_ωB97M-V_kJ_per_mol": -34.5, "centre": "Si10", "centre's_charge": 0.24, "centre's_neighbours": [{"atoms": "Si10–H11", "group": "H, which leaves", "length_ang": 1.49, "bond_order": 0.96, "charge": -0.1}, {"atoms": "Si10–Si4", "group": "SiH(Si)(Si)", "length_ang": 2.348, "bond_order": 0.99, "charge": 0.03, "angle_from_the_leaving_atom": 109}, {"atoms": "Si10–Si8", "group": "SiH(Si)(Si)", "length_ang": 2.347, "bond_order": 0.99, "charge": 0.03, "angle_from_the_leaving_atom": 110}, {"atoms": "Si10–H35", "group": "H", "length_ang": 1.488, "bond_order": 0.96, "charge": -0.11, "angle_from_the_leaving_atom": 108}]}, {"point": "saddle 1", "what": "Between the two ends of its descents, Si10–O12 forms.", "unstable_mode_per_cm": "92i", "that_mode_mostly_changes": ["Si10–O12"], "free_energy_at_25_C_kJ_per_mol": {"ωB97M-V": 42.8, "PBE0-D3(BJ)": 50.1, "r²SCAN-D4": 48.4, "LC-ωPBE-D3(BJ)": 48.6, "ωB97M-V in C-PCM": 37.3}, "energy_without_thermal_terms_by_ωB97M-V_kJ_per_mol": -29.2, "centre": "Si10", "centre's_charge": 0.32, "centre's_neighbours": [{"atoms": "Si10–H11", "group": "H, which leaves", "length_ang": 1.531, "bond_order": 0.84, "charge": -0.21}, {"atoms": "Si10–Si4", "group": "SiH(Si)(Si)", "length_ang": 2.34, "bond_order": 0.98, "charge": 0.05, "angle_from_the_leaving_atom": 97}, {"atoms": "Si10–Si8", "group": "SiH(Si)(Si)", "length_ang": 2.34, "bond_order": 0.98, "charge": 0.05, "angle_from_the_leaving_atom": 97}, {"atoms": "Si10–O12", "group": "OH", "length_ang": 2.366, "bond_order": 0.15, "charge": -0.88, "hydrogen_bonds_accepted": 2, "angle_from_the_leaving_atom": 173}, {"atoms": "Si10–H35", "group": "H", "length_ang": 1.483, "bond_order": 0.94, "charge": -0.12, "angle_from_the_leaving_atom": 99}]}, {"point": "intermediate 1", "what": "an adduct", "molecules": "Si₁₀H₁₇O⁻ + C₄H₁₂N⁺ + 3 H₂O", "free_energy_at_25_C_kJ_per_mol": {"ωB97M-V": 9.8, "PBE0-D3(BJ)": 17.0, "r²SCAN-D4": 22.0, "LC-ωPBE-D3(BJ)": 29.7, "ωB97M-V in C-PCM": 7.8}, "energy_without_thermal_terms_by_ωB97M-V_kJ_per_mol": -60.9, "centre": "Si10", "centre's_charge": 0.7, "centre's_neighbours": [{"atoms": "Si10–H11", "group": "H, which leaves", "length_ang": 1.484, "bond_order": 0.91, "charge": -0.15}, {"atoms": "Si10–Si4", "group": "SiH(Si)(Si)", "length_ang": 2.886, "bond_order": 0.43, "charge": -0.26, "angle_from_the_leaving_atom": 82}, {"atoms": "Si10–Si8", "group": "SiH(Si)(Si)", "length_ang": 2.341, "bond_order": 0.96, "charge": -0.0, "angle_from_the_leaving_atom": 117}, {"atoms": "Si10–O12", "group": "OH", "length_ang": 1.77, "bond_order": 0.52, "charge": -0.87, "hydrogen_bonds_accepted": 2, "angle_from_the_leaving_atom": 100}, {"atoms": "Si10–H35", "group": "H", "length_ang": 1.479, "bond_order": 0.9, "charge": -0.16, "angle_from_the_leaving_atom": 117}]}, {"point": "saddle 2", "what": "Between the two ends of its descents, Si10–H11 breaks.", "unstable_mode_per_cm": "128i", "that_mode_mostly_changes": ["Si10–H11"], "free_energy_at_25_C_kJ_per_mol": {"ωB97M-V": 51.0, "PBE0-D3(BJ)": 53.7, "r²SCAN-D4": 54.5, "LC-ωPBE-D3(BJ)": 57.4, "ωB97M-V in C-PCM": 54.0}, "energy_without_thermal_terms_by_ωB97M-V_kJ_per_mol": -11.4, "centre": "Si10", "centre's_charge": 0.69, "centre's_neighbours": [{"atoms": "Si10–H11", "group": "H, which leaves", "length_ang": 2.455, "bond_order": 0.14, "charge": -0.47}, {"atoms": "Si10–Si4", "group": "SiH(Si)(Si)", "length_ang": 2.343, "bond_order": 0.94, "charge": 0.01, "angle_from_the_leaving_atom": 81}, {"atoms": "Si10–Si8", "group": "SiH(Si)(Si)", "length_ang": 2.345, "bond_order": 0.94, "charge": 0.0, "angle_from_the_leaving_atom": 83}, {"atoms": "Si10–O12", "group": "OH", "length_ang": 1.68, "bond_order": 0.73, "charge": -0.9, "hydrogen_bonds_accepted": 0, "angle_from_the_leaving_atom": 72}, {"atoms": "Si10–H35", "group": "H", "length_ang": 1.504, "bond_order": 0.86, "charge": -0.18, "angle_from_the_leaving_atom": 171}]}, {"point": "intermediate 2", "what": "an intermediate with the bond broken and a new group on the centre", "molecules": "Si₁₀H₁₆O + C₄H₁₂N⁺ + H⁻ + 3 H₂O", "free_energy_at_25_C_kJ_per_mol": {"ωB97M-V": 44.7, "PBE0-D3(BJ)": 41.3, "r²SCAN-D4": 38.5, "LC-ωPBE-D3(BJ)": 50.2, "ωB97M-V in C-PCM": 39.0}, "energy_without_thermal_terms_by_ωB97M-V_kJ_per_mol": -6.8, "centre": "Si10", "centre's_charge": 0.73, "centre's_neighbours": [{"atoms": "Si10–H11", "group": "H, which leaves", "length_ang": 3.471, "bond_order": 0, "charge": -0.49}, {"atoms": "Si10–Si4", "group": "SiH(Si)(Si)", "length_ang": 2.356, "bond_order": 0.93, "charge": -0.03, "angle_from_the_leaving_atom": 97}, {"atoms": "Si10–Si8", "group": "SiH(Si)(Si)", "length_ang": 2.356, "bond_order": 0.94, "charge": -0.02, "angle_from_the_leaving_atom": 90}, {"atoms": "Si10–O12", "group": "OH", "length_ang": 1.652, "bond_order": 0.78, "charge": -0.91, "hydrogen_bonds_accepted": 1, "angle_from_the_leaving_atom": 35}, {"atoms": "Si10–H35", "group": "H", "length_ang": 1.49, "bond_order": 0.92, "charge": -0.14, "angle_from_the_leaving_atom": 142}]}, {"point": "saddle 3", "what": "Between the two ends of its descents, H36 moves from O12 to H11.", "unstable_mode_per_cm": "858i", "that_mode_mostly_changes": ["H11–H36", "O12–H36"], "free_energy_at_25_C_kJ_per_mol": {"ωB97M-V": 41.9, "PBE0-D3(BJ)": 38.5, "r²SCAN-D4": 31.6, "LC-ωPBE-D3(BJ)": 47.8, "ωB97M-V in C-PCM": 37.8}, "energy_without_thermal_terms_by_ωB97M-V_kJ_per_mol": -3.8, "note": "By ωB97M-V, with the thermal terms, it lies under a neighbouring minimum, and so is no barrier from that side.", "centre": "Si10", "centre's_charge": 0.75, "centre's_neighbours": [{"atoms": "Si10–H11", "group": "H, which leaves", "length_ang": 3.375, "bond_order": 0, "charge": -0.43}, {"atoms": "Si10–Si4", "group": "SiH(Si)(Si)", "length_ang": 2.357, "bond_order": 0.93, "charge": -0.04, "angle_from_the_leaving_atom": 96}, {"atoms": "Si10–Si8", "group": "SiH(Si)(Si)", "length_ang": 2.359, "bond_order": 0.93, "charge": -0.03, "angle_from_the_leaving_atom": 88}, {"atoms": "Si10–O12", "group": "OH", "length_ang": 1.643, "bond_order": 0.81, "charge": -0.94, "hydrogen_bonds_accepted": 1, "angle_from_the_leaving_atom": 36}, {"atoms": "Si10–H35", "group": "H", "length_ang": 1.492, "bond_order": 0.92, "charge": -0.14, "angle_from_the_leaving_atom": 143}], "other_changing_bonds": [{"atoms": "H11–H36", "length_ang": 1.114, "bond_order": 0.38}, {"atoms": "O12–H36", "length_ang": 1.138, "bond_order": 0.49}], "other_imaginary_modes_counted_as_real_per_cm": ["17i"]}, {"point": "the products' complex", "molecules": "Si₁₀H₁₅O⁻ + C₄H₁₂N⁺ + H₂ + 3 H₂O", "free_energy_at_25_C_kJ_per_mol": {"ωB97M-V": -59.2, "PBE0-D3(BJ)": -52.3, "r²SCAN-D4": -59.9, "LC-ωPBE-D3(BJ)": -52.1, "ωB97M-V in C-PCM": -60.2}, "energy_without_thermal_terms_by_ωB97M-V_kJ_per_mol": -110.8, "centre": "Si10", "centre's_charge": 0.8, "centre's_neighbours": [{"atoms": "Si10–H11", "group": "H₂, which leaves", "length_ang": 5.188, "bond_order": 0, "charge": 0.01}, {"atoms": "Si10–Si4", "group": "SiH(Si)(Si)", "length_ang": 2.367, "bond_order": 0.9, "charge": -0.04}, {"atoms": "Si10–Si8", "group": "SiH(Si)(Si)", "length_ang": 2.365, "bond_order": 0.91, "charge": -0.04}, {"atoms": "Si10–O12", "group": "O", "length_ang": 1.607, "bond_order": 0.94, "charge": -1.05, "hydrogen_bonds_accepted": 2}, {"atoms": "Si10–H35", "group": "H", "length_ang": 1.504, "bond_order": 0.86, "charge": -0.19}]}], "barrier": {"at_25_C_kJ_per_mol": {"ωB97M-V": 51.0, "PBE0-D3(BJ)": 53.7, "r²SCAN-D4": 54.5, "LC-ωPBE-D3(BJ)": 57.4, "ωB97M-V in C-PCM": 54.0}, "range_over_the_methods_kJ_per_mol": 6.4, "that_range_as_percent_of_ωB97M-V's_barrier": 13, "by_ωB97M-V_it_runs": "from the separate reactants to saddle 2", "its_parts_by_ωB97M-V_kJ_per_mol": {"energy_in_a_vacuum": -70.7, "the_continuum": 59.3, "zero_point_energy": 3.6, "thermal_enthalpy": -0.6, "minus_T_times_entropy": 59.4}, "the_same_rise_by_the_structures'_B3LYP-D4_kJ_per_mol": 86.2}, "rates": [{"celsius": 25, "barrier_by_ωB97M-V_kJ_per_mol": 51.0, "log10_of_the_rate_per_second_with_1_mol_per_L_of_etchant_with_its_parts_together": {"ωB97M-V": 3.9, "PBE0-D3(BJ)": 3.4, "r²SCAN-D4": 3.2, "LC-ωPBE-D3(BJ)": 2.7, "ωB97M-V in C-PCM": 3.3}}, {"celsius": 80, "barrier_by_ωB97M-V_kJ_per_mol": 62.3, "log10_of_the_rate_per_second_with_1_mol_per_L_of_etchant_with_its_parts_together": {"ωB97M-V": 3.7, "PBE0-D3(BJ)": 3.3, "r²SCAN-D4": 3.1, "LC-ωPBE-D3(BJ)": 2.7, "ωB97M-V in C-PCM": 3.2}}], "another_path": {"mechanism": "associative: the centre takes a new group, and the bond breaks afterwards", "points": ["the reactants' complex", "saddle 1", "intermediate 1", {"point": "saddle 4", "what": "Between the two ends of its descents, Si10–H11 breaks and H53 moves from O20 to H11.", "unstable_mode_per_cm": "874i", "that_mode_mostly_changes": ["O20–H53", "H11–H53"], "free_energy_at_25_C_kJ_per_mol": {"ωB97M-V": 59.4, "PBE0-D3(BJ)": 53.4, "r²SCAN-D4": 51.6, "LC-ωPBE-D3(BJ)": 59.2, "ωB97M-V in C-PCM": 63.1}, "energy_without_thermal_terms_by_ωB97M-V_kJ_per_mol": 6.9, "centre": "Si10", "centre's_charge": 0.66, "centre's_neighbours": [{"atoms": "Si10–H11", "group": "H₂, which leaves", "length_ang": 2.019, "bond_order": 0.23, "charge": -0.3}, {"atoms": "Si10–Si4", "group": "SiH(Si)(Si)", "length_ang": 2.353, "bond_order": 0.94, "charge": 0.01, "angle_from_the_leaving_atom": 80}, {"atoms": "Si10–Si8", "group": "SiH(Si)(Si)", "length_ang": 2.352, "bond_order": 0.93, "charge": -0.0, "angle_from_the_leaving_atom": 79}, {"atoms": "Si10–O12", "group": "OH", "length_ang": 1.73, "bond_order": 0.6, "charge": -0.94, "hydrogen_bonds_accepted": 0, "angle_from_the_leaving_atom": 174}, {"atoms": "Si10–H35", "group": "H", "length_ang": 1.479, "bond_order": 0.91, "charge": -0.14, "angle_from_the_leaving_atom": 79}], "other_changing_bonds": [{"atoms": "H11–H53", "length_ang": 1.006, "bond_order": 0.45}, {"atoms": "O20–H53", "length_ang": 1.253, "bond_order": 0.41}]}, "the products' complex"], "barrier_at_25_C_kJ_per_mol": {"ωB97M-V": 59.4, "PBE0-D3(BJ)": 53.4, "r²SCAN-D4": 51.6, "LC-ωPBE-D3(BJ)": 59.2, "ωB97M-V in C-PCM": 63.1}}, "net_reaction": {"about": "That bond's reaction with the neutral reagent, between separate molecules in the continuum with no explicit water, each at 1 mol/L but for water, which is pure. Against eight measured equilibria, ωB97M-V's net reactions are 28 kJ/mol (109%) too favourable for the four in which HF replaces a borate's OH, and 6 (47%) off on average for the rest.", "smiles": "O + [SiH2]1[SiH]2[SiH2][SiH]3[SiH2][SiH]1[SiH2][SiH]([SiH2]2)[SiH2]3 >> O[SiH]1[SiH]2[SiH2][SiH]3[SiH2][SiH]([SiH2]2)[SiH2][SiH]1[SiH2]3 + [H][H]", "free_energy_at_25_C_kJ_per_mol": {"ωB97M-V": -44.1, "PBE0-D3(BJ)": -36.7, "r²SCAN-D4": -48.2, "LC-ωPBE-D3(BJ)": -39.9, "CCSD(T)": -41.1, "ωB97M-V in C-PCM": -51.5}, "energy_without_thermal_terms_by_ωB97M-V_kJ_per_mol": -32.3}, "starts_in_the_search": 8237, "doubts": ["Some of these results are doubtful; see the notes after them."], "series": ["Si–H on cages cut from silicon, in which what changes is the site", "SiH–H on an edge of a ten-atom cage cut from silicon and capped with H, as on a (100) face with each etchant"], "structures_ang": {"the separate cluster": ["Si 2.608 -0.470 -0.555", "Si 1.339 -1.629 1.045", "Si -0.480 -2.666 -0.016", "Si -1.821 -1.046 -1.058", "Si -0.543 0.114 -2.649", "Si 1.279 1.159 -1.601", "Si 0.479 2.664 0.014", "Si -0.793 1.516 1.619", "Si 0.545 -0.113 2.651", "Si -2.605 0.468 0.556", "H 3.126 -1.426 -1.574", "H 3.776 0.179 0.103", "H 2.189 -2.660 1.708", "H -1.287 -3.418 0.986", "H 0.016 -3.638 -1.030", "H -2.979 -1.706 -1.727", "H -0.052 -0.833 -3.688", "H -1.392 1.138 -3.322", "H 2.089 1.896 -2.615", "H -0.364 3.701 -0.643", "H 1.624 3.352 0.674", "H -1.299 2.478 2.642", "H -0.253 -0.840 3.678", "H 1.694 0.539 3.339", "H -3.433 -0.253 1.562", "H -3.466 1.494 -0.097"], "the reactants' complex": ["Si 2.030 -4.177 0.238", "Si 3.508 -3.273 1.823", "Si 4.958 -1.741 0.792", "Si 3.714 -0.027 -0.223", "Si 2.322 -1.022 -1.828", "Si 0.794 -2.454 -0.770", "Si -0.434 -1.335 0.888", "Si 1.016 -0.425 2.489", "Si 2.271 -2.149 3.470", "Si 2.466 1.084 1.427", "H 3.400 1.675 2.426", "O -4.222 -0.610 -0.094", "C -1.526 3.018 -3.608", "N -1.499 2.094 -2.428", "C -0.226 2.299 -1.663", "C -2.668 2.384 -1.537", "C -1.574 0.674 -2.904", "O -3.605 0.850 1.988", "O -1.585 2.511 1.984", "O -2.952 -0.860 3.847", "H 2.796 -4.924 -0.799", "H 1.113 -5.142 0.908", "H 4.303 -4.370 2.450", "H 5.883 -1.169 1.810", "H 5.784 -2.435 -0.235", "H 4.641 0.936 -0.887", "H 1.620 0.008 -2.637", "H 3.166 -1.826 -2.757", "H -0.138 -3.031 -1.782", "H -1.240 -0.251 0.274", "H -1.367 -2.301 1.531", "H 0.237 0.282 3.544", "H 1.359 -3.106 4.157", "H 3.193 -1.585 4.495", "H 1.688 2.199 0.820", "H -3.520 -0.450 -0.741", "H -0.671 2.784 -4.253", "H -1.460 4.050 -3.243", "H -2.467 2.864 -4.149", "H -0.208 3.327 -1.285", "H -0.202 1.586 -0.833", "H 0.620 2.121 -2.336", "H -2.623 1.712 -0.674", "H -2.604 3.429 -1.209", "H -3.590 2.216 -2.106", "H -1.566 0.013 -2.030", "H -2.503 0.546 -3.472", "H -0.703 0.473 -3.539", "H -3.221 -0.201 3.118", "H -4.399 1.336 2.253", "H -1.022 2.239 1.246", "H -2.370 1.864 1.966", "H -2.743 -1.680 3.376", "H -3.975 -0.028 0.703"], "saddle 1": ["Si -1.068 -2.160 4.248", "Si -2.766 -0.548 4.444", "Si -1.766 1.580 4.415", "Si -0.653 1.894 2.370", "Si 1.039 0.279 2.260", "Si 0.081 -1.867 2.221", "Si -1.476 -2.167 0.487", "Si -3.130 -0.514 0.624", "Si -4.264 -0.843 2.656", "Si -2.288 1.668 0.711", "H -3.446 2.294 1.492", "O -0.556 0.909 -0.712", "C 3.900 -1.317 -3.459", "N 2.891 -0.739 -2.513", "C 3.496 0.424 -1.786", "C 1.690 -0.275 -3.282", "C 2.476 -1.785 -1.523", "O -1.760 0.524 -2.960", "O 0.823 3.015 -1.244", "O -0.369 2.832 -3.787", "H -0.119 -2.039 5.392", "H -1.660 -3.528 4.302", "H -3.482 -0.751 5.739", "H -2.810 2.626 4.617", "H -0.827 1.668 5.571", "H -0.040 3.257 2.355", "H 1.922 0.479 1.080", "H 1.903 0.360 3.473", "H 1.159 -2.896 2.114", "H -0.797 -2.167 -0.837", "H -2.087 -3.517 0.664", "H -4.097 -0.684 -0.503", "H -5.399 0.114 2.790", "H -4.835 -2.219 2.750", "H -2.312 2.554 -0.477", "H 0.031 0.172 -0.501", "H 4.194 -0.538 -4.172", "H 4.768 -1.654 -2.880", "H 3.440 -2.162 -3.984", "H 2.749 0.827 -1.093", "H 3.784 1.183 -2.523", "H 4.375 0.070 -1.235", "H 2.010 0.486 -4.002", "H 0.969 0.148 -2.575", "H 1.256 -1.137 -3.802", "H 2.037 -2.628 -2.070", "H 1.737 -1.347 -0.845", "H 3.362 -2.109 -0.965", "H -2.702 0.668 -2.790", "H -1.303 0.630 -2.049", "H 0.455 3.726 -0.699", "H 0.296 2.175 -0.982", "H -0.919 2.038 -3.598", "H 0.085 2.996 -2.929"], "intermediate 1": ["Si -3.273 -3.610 1.481", "Si -4.558 -1.742 2.089", "Si -5.132 -0.524 0.172", "Si -3.096 0.394 -0.578", "Si -2.151 -1.542 -1.535", "Si -1.417 -2.912 0.222", "Si -0.098 -1.677 1.714", "Si -1.168 0.272 2.471", "Si -3.268 -0.265 3.380", "Si -1.194 1.995 0.887", "H -2.340 2.936 0.950", "O 0.101 3.032 1.504", "C 3.806 -0.547 -0.874", "N 2.800 -0.476 -1.984", "C 1.700 0.469 -1.602", "C 3.468 0.013 -3.233", "C 2.225 -1.839 -2.223", "O 2.504 1.660 1.748", "O 1.280 4.727 -0.310", "O 3.738 3.357 -0.136", "H -2.826 -4.361 2.690", "H -4.117 -4.546 0.682", "H -5.730 -2.195 2.900", "H -6.097 0.533 0.613", "H -5.912 -1.401 -0.759", "H -3.532 1.136 -1.832", "H -0.954 -1.222 -2.371", "H -3.020 -2.385 -2.420", "H -0.653 -4.115 -0.231", "H 0.211 -2.524 2.905", "H 1.215 -1.316 1.107", "H -0.338 0.716 3.643", "H -4.045 0.993 3.585", "H -3.034 -0.839 4.739", "H -0.549 1.819 -0.432", "H -0.071 3.459 2.359", "H 4.601 -1.240 -1.171", "H 3.300 -0.909 0.029", "H 4.212 0.457 -0.708", "H 2.135 1.459 -1.425", "H 0.972 0.507 -2.421", "H 1.224 0.096 -0.691", "H 4.266 -0.690 -3.499", "H 3.882 1.009 -3.038", "H 2.718 0.060 -4.032", "H 1.494 -1.772 -3.037", "H 3.042 -2.518 -2.495", "H 1.736 -2.177 -1.302", "H 2.329 0.785 1.370", "H 1.640 2.135 1.691", "H 0.809 4.594 -1.147", "H 0.811 4.144 0.339", "H 3.421 2.692 0.514", "H 2.933 3.897 -0.296"], "saddle 2": ["Si 2.656 -2.250 -2.821", "Si 0.793 -1.601 -1.543", "Si 0.450 0.677 -1.977", "Si 2.277 1.917 -1.206", "Si 4.129 1.263 -2.503", "Si 4.550 -1.025 -2.162", "Si 4.970 -1.457 0.110", "Si 3.113 -0.783 1.390", "Si 1.311 -2.098 0.688", "Si 2.888 1.522 1.021", "H 0.496 0.991 1.174", "O 2.235 2.479 2.238", "C -3.994 0.996 -0.100", "N -3.799 -0.489 -0.035", "C -2.638 -0.798 0.862", "C -3.526 -1.018 -1.410", "C -5.038 -1.134 0.510", "O -2.350 2.242 3.261", "O -1.019 2.960 0.889", "O -0.372 0.253 3.391", "H 2.917 -3.707 -2.643", "H 2.389 -2.018 -4.269", "H -0.395 -2.391 -1.982", "H 0.382 0.816 -3.465", "H -0.849 1.156 -1.447", "H 2.028 3.374 -1.427", "H 5.340 2.048 -2.130", "H 3.883 1.492 -3.956", "H 5.721 -1.452 -2.984", "H 5.242 -2.913 0.279", "H 6.198 -0.725 0.535", "H 3.405 -1.052 2.831", "H 0.127 -1.986 1.577", "H 1.735 -3.531 0.721", "H 4.305 2.021 1.087", "H 1.286 2.257 2.305", "H -3.080 1.447 -0.503", "H -4.185 1.366 0.914", "H -4.849 1.206 -0.753", "H -2.484 -1.883 0.873", "H -1.750 -0.289 0.474", "H -2.869 -0.431 1.868", "H -4.387 -0.790 -2.049", "H -2.624 -0.531 -1.796", "H -3.374 -2.102 -1.343", "H -5.875 -0.900 -0.158", "H -4.875 -2.217 0.555", "H -5.226 -0.734 1.513", "H -1.742 1.488 3.429", "H -1.984 2.617 2.429", "H -0.413 2.154 0.964", "H -0.425 3.715 1.010", "H -0.017 0.506 2.477", "H -0.688 -0.656 3.284"], "intermediate 2": ["Si -0.430 -4.314 -3.329", "Si -0.810 -2.402 -4.637", "Si 0.875 -0.824 -4.215", "Si 0.885 -0.232 -1.941", "Si 1.300 -2.182 -0.705", "Si -0.426 -3.733 -1.054", "Si -2.525 -2.824 -0.526", "Si -2.885 -0.876 -1.786", "Si -2.884 -1.471 -4.058", "Si -1.197 0.715 -1.376", "H -1.176 -0.202 1.972", "O -1.249 1.282 0.175", "C 1.722 3.064 0.720", "N 2.179 2.395 1.983", "C 3.547 2.888 2.345", "C 1.221 2.715 3.091", "C 2.218 0.911 1.773", "O -0.013 -1.903 3.399", "O -2.181 1.302 3.714", "O -2.379 3.299 1.717", "H -1.494 -5.323 -3.595", "H 0.877 -4.925 -3.698", "H -0.805 -2.771 -6.083", "H 0.649 0.385 -5.056", "H 2.200 -1.393 -4.592", "H 1.985 0.747 -1.703", "H 1.437 -1.876 0.744", "H 2.586 -2.790 -1.154", "H -0.182 -4.954 -0.231", "H -2.623 -2.540 0.930", "H -3.572 -3.831 -0.862", "H -4.217 -0.299 -1.432", "H -3.970 -2.456 -4.326", "H -3.146 -0.270 -4.901", "H -1.425 1.890 -2.264", "H -1.200 0.594 0.973", "H 2.439 2.827 -0.075", "H 1.685 4.146 0.894", "H 0.729 2.676 0.465", "H 3.862 2.393 3.271", "H 3.499 3.974 2.489", "H 4.233 2.641 1.527", "H 1.566 2.215 4.004", "H 1.205 3.802 3.233", "H 0.227 2.352 2.808", "H 2.903 0.694 0.946", "H 1.206 0.568 1.535", "H 2.569 0.438 2.698", "H -0.471 -1.224 2.823", "H 0.667 -2.279 2.820", "H -3.023 0.898 3.971", "H -1.790 0.666 3.042", "H -2.001 2.704 1.032", "H -2.393 2.714 2.506"], "saddle 3": ["Si -0.477 -4.604 -2.640", "Si -0.798 -3.043 -4.365", "Si 0.921 -1.451 -4.285", "Si 0.904 -0.362 -2.206", "Si 1.234 -1.965 -0.524", "Si -0.525 -3.520 -0.556", "Si -2.653 -2.543 -0.372", "Si -2.881 -0.854 -1.985", "Si -2.837 -1.916 -4.080", "Si -1.144 0.730 -1.793", "H -1.176 0.179 1.537", "O -1.140 1.454 -0.318", "C 1.348 3.485 2.272", "N 2.289 2.337 2.063", "C 3.670 2.740 2.480", "C 1.839 1.166 2.883", "C 2.292 1.956 0.613", "O -0.605 -1.685 3.169", "O -1.968 1.904 3.220", "O -2.304 3.596 0.946", "H -1.546 -5.642 -2.696", "H 0.830 -5.292 -2.836", "H -0.785 -3.739 -5.685", "H 0.737 -0.460 -5.383", "H 2.239 -2.114 -4.497", "H 2.030 0.619 -2.171", "H 1.343 -1.311 0.805", "H 2.507 -2.705 -0.764", "H -0.331 -4.530 0.526", "H -2.903 -2.024 0.998", "H -3.660 -3.613 -0.635", "H -4.207 -0.187 -1.809", "H -3.969 -2.880 -4.178", "H -3.001 -0.919 -5.175", "H -1.349 1.776 -2.837", "H -1.148 0.796 0.610", "H 1.690 4.330 1.662", "H 1.357 3.753 3.335", "H 0.344 3.175 1.964", "H 4.345 1.892 2.313", "H 3.648 3.008 3.543", "H 3.980 3.600 1.875", "H 2.545 0.342 2.729", "H 1.823 1.466 3.938", "H 0.837 0.874 2.550", "H 2.642 2.814 0.028", "H 1.270 1.690 0.325", "H 2.965 1.101 0.478", "H -0.748 -1.286 4.040", "H -0.823 -0.955 2.530", "H -1.666 1.195 2.587", "H -2.797 1.562 3.589", "H -1.910 2.907 0.360", "H -2.278 3.155 1.821"], "the products' complex": ["Si 2.152 -3.106 -3.145", "Si 0.417 -2.295 -1.788", "Si -0.093 -0.132 -2.542", "Si 1.737 1.287 -2.161", "Si 3.469 0.490 -3.537", "Si 4.031 -1.711 -2.947", "Si 4.738 -1.723 -0.711", "Si 3.026 -0.897 0.666", "Si 1.156 -2.294 0.441", "Si 2.395 1.314 0.113", "H -1.850 3.663 -1.725", "O 1.257 1.854 1.110", "C -2.837 -0.891 2.620", "N -3.190 -0.222 1.326", "C -3.279 -1.250 0.239", "C -2.134 0.784 0.981", "C -4.511 0.471 1.468", "O 0.533 0.709 3.330", "O -0.335 3.898 1.143", "O -1.088 2.992 3.708", "H 2.519 -4.494 -2.744", "H 1.701 -3.155 -4.565", "H -0.777 -3.181 -1.930", "H -0.382 -0.208 -4.004", "H -1.323 0.376 -1.882", "H 1.372 2.659 -2.631", "H 4.681 1.349 -3.405", "H 3.054 0.532 -4.968", "H 5.122 -2.214 -3.834", "H 5.111 -3.110 -0.311", "H 5.960 -0.880 -0.573", "H 3.492 -0.970 2.086", "H 0.062 -1.829 1.337", "H 1.478 -3.697 0.834", "H 3.657 2.133 0.138", "H -1.707 2.931 -1.576", "H -1.870 -1.392 2.498", "H -3.619 -1.622 2.859", "H -2.774 -0.125 3.401", "H -3.525 -0.743 -0.701", "H -2.310 -1.754 0.157", "H -4.062 -1.970 0.504", "H -2.413 1.275 0.042", "H -2.071 1.515 1.793", "H -1.179 0.263 0.866", "H -4.427 1.220 2.264", "H -4.754 0.954 0.514", "H -5.272 -0.276 1.723", "H 0.002 -0.062 3.080", "H 0.840 1.107 2.450", "H -0.985 3.775 0.436", "H 0.301 3.114 1.056", "H -0.576 2.153 3.678", "H -0.921 3.383 2.821"], "saddle 4": ["Si 2.248 -1.789 -4.428", "Si 0.245 -1.901 -3.205", "Si -0.913 0.095 -3.625", "Si 0.298 1.903 -2.764", "Si 2.303 2.022 -3.987", "Si 3.527 0.037 -3.689", "Si 4.019 -0.267 -1.411", "Si 2.022 -0.390 -0.174", "Si 0.816 -2.237 -0.955", "Si 0.829 1.611 -0.490", "H -0.635 0.235 -0.691", "O 2.000 2.844 -0.170", "C -0.369 1.049 3.673", "N -1.090 -0.264 3.727", "C -2.568 -0.027 3.649", "C -0.762 -0.963 5.012", "C -0.660 -1.114 2.570", "O -2.968 2.785 1.184", "O -3.453 -2.059 0.498", "O -2.823 0.469 -0.181", "H 3.031 -3.047 -4.257", "H 1.952 -1.642 -5.882", "H -0.556 -3.062 -3.699", "H -1.044 0.221 -5.109", "H -2.295 0.045 -3.078", "H -0.457 3.174 -2.988", "H 3.133 3.173 -3.525", "H 2.042 2.222 -5.442", "H 4.796 0.103 -4.474", "H 4.837 -1.503 -1.248", "H 4.849 0.878 -0.935", "H 2.390 -0.583 1.262", "H -0.389 -2.504 -0.125", "H 1.658 -3.471 -0.897", "H -0.131 2.068 0.538", "H 2.816 2.849 -0.690", "H -0.625 1.546 2.730", "H 0.710 0.855 3.718", "H -0.687 1.657 4.527", "H -3.078 -0.996 3.690", "H -2.865 0.600 4.499", "H -2.788 0.481 2.704", "H -1.088 -0.329 5.845", "H -1.292 -1.922 5.030", "H 0.322 -1.123 5.054", "H -0.892 -0.581 1.642", "H 0.418 -1.290 2.651", "H -1.207 -2.062 2.610", "H -2.913 1.926 0.677", "H -2.052 2.968 1.439", "H -2.609 -2.532 0.453", "H -3.222 -1.120 0.250", "H -1.608 0.344 -0.462", "H -3.221 0.615 -1.053"]}, "notes_on_the_results": {"doubts": ["The structures' own method gives a barrier 35 kJ/mol higher, so ωB97M-V's own saddle may lie elsewhere."]}, "run_times": ["search by a learned potential (OrbMol-v2) plus a model of solvation (54 atoms): 1,226 s on 32 vCPUs (AMD EPYC).", "convergence of saddles, with the descents to their ends, by B3LYP-D4 in C-PCM water, in PySCF, 4 runs (54 atoms): 3,160 to 7,369 s each on 32 vCPUs (AMD EPYC).", "relaxation of the lowest candidates by B3LYP-D4 in C-PCM water, in PySCF, 4 runs (54 atoms): 2,465 to 3,828 s each on 32 vCPUs (AMD EPYC).", "vibrations by B3LYP-D4 in C-PCM water, in PySCF, 42 runs (26 to 54 atoms): 543 to 4,427 s each on 32 vCPUs (AMD EPYC, Intel Xeon).", "def2-TZVPD single points in PySCF, in four functionals in SMD water, and in ωB97M-V also in C-PCM and a vacuum, 8 runs (54 atoms): 983 to 3,183 s each on 32 vCPUs (AMD EPYC, Intel Xeon).", "search by a learned potential (OrbMol-v2) plus a model of solvation, 3 runs (26 to 28 atoms): 37 to 2,044 s each on 16 vCPUs (AMD EPYC).", "relaxation of the lowest candidates by B3LYP-D4 in C-PCM water, in PySCF, 2 runs (26 to 27 atoms): 52 to 231 s each on 16 vCPUs (AMD EPYC).", "relaxation of the lowest candidates by B3LYP-D4 in C-PCM water, in PySCF (28 atoms): 419 s on 8 vCPUs (AMD EPYC).", "vibrations by B3LYP-D4 in C-PCM water, in PySCF (28 atoms): 659 s on 16 vCPUs (AMD EPYC).", "search by a learned potential (OrbMol-v2) plus a model of solvation, 2 runs (2 to 3 atoms): 10 to 13 s each on 4 vCPUs (AMD EPYC).", "relaxation of the lowest candidates by B3LYP-D4 in C-PCM water, in PySCF, 2 runs (2 to 3 atoms): 12 to 17 s each on 4 vCPUs (AMD EPYC).", "vibrations by B3LYP-D4 in C-PCM water, in PySCF, 2 runs (2 to 3 atoms): 4 to 7 s each on 4 vCPUs (AMD EPYC).", "def2-TZVPD single points in PySCF, in four functionals in SMD water, and in ωB97M-V also in C-PCM and a vacuum, 4 runs (2 to 28 atoms): 5 to 874 s each on 4 vCPUs (AMD EPYC).", "def2-TZVPD single points in PySCF, in four functionals in SMD water, and in ωB97M-V also in C-PCM and a vacuum (27 atoms): 688 s on 8 vCPUs (AMD EPYC)."]}